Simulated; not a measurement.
{"formula": "Na2MnGeSe4", "space_group": "I-4", "property": "magnetic ground state among collinear orders", "method": {"name": "r²SCAN+rVV10", "program": "dft", "known_error": "On insulators without a U in our tests, it told rightly whether a magnet has a net moment or is an antiferromagnet in 124 of 135, missed measured ordered moments by 0.4 μB on average, and gave an order to 9 of 22 that really have none. Its competing phases and elements may have used any of our builds. Put on one zero, their energies agreed within 0.13 meV per atom in nine of ten, but about one magnetic run in fifty ended in another state."}, "notes": ["The moments are spins alone, and a site's is that within a sphere whose radius is about 0.4 of its atom's shortest bond.", "Without a U, the gap in r²SCAN+rVV10 of a compound with moments on an open d shell can be several times too narrow."], "caution": "Some of these results are doubtful; see the notes after them.", "structure": {"cell": {"a": 6.834, "c": 8.992}, "sites": [["Na", "2a", 0, 0, 0], ["Na", "2c", 0, 0.5, 0.25], ["Mn", "2b", 0, 0, 0.5], ["Ge", "2d", 0, 0.5, 0.75], ["Se", "8g", 0.1916, 0.2743, 0.6147]], "relaxed_in": "r²SCAN+rVV10", "starting_structure": "a calculated one from the Alexandria database"}, "values": {"magnetic_order": "antiferromagnetic", "kind_of_order_is_decided_in_this_method": true, "net_moment_μB_per_formula_unit": 0.0, "site_moments_μB": {"Mn": [4.24, -4.24]}, "list_of_orders": [{"order": "the ground state's order (spins opposed in all of the Mn–Mn pairs at 6.60 Å and none at 6.83 Å)", "energy_meV_per_magnetic_atom": -12.2}, {"order": "spins opposed in half of the Mn–Mn pairs at 6.60 Å and all at 6.83 Å", "energy_meV_per_magnetic_atom": -9.2}, {"order": "spins opposed in half of the Mn–Mn pairs at 6.60 Å and half at 6.83 Å", "energy_meV_per_magnetic_atom": -8.0}, {"order": "parallel spins", "energy_meV_per_magnetic_atom": 0}]}, "ground_state": {"method": "r²SCAN+rVV10", "program": "dft", "energy_above_hull_meV_per_atom": 28}, "notes_on_the_results": {"notes": ["By their coarse meshes of k-points, the list's energies can be several meV off.", "Spins are opposed in all of the Mn–Mn pairs at 6.60 Å and in none at 6.83 Å. The spins form alternating (001) layers, 4.5 Å apart. With its spins parallel, the net moment is 5.00 μB per formula unit, which counts the spin outside the spheres too.", "This is the lowest state found from seven collinear starts. The list's distances and energies, per Mn, are from rougher runs with fewer k-points, on the structure relaxed from parallel spins. With the full k-points, and relaxed only where that promised a gain, this state lies 12.1 meV per Mn below parallel spins. Relaxing this order promised next to no gain, so its structure is the one to which the parallel start relaxed."]}}